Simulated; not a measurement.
{"subject": "Diffusion of Ca along the Σ9 (114)[1-10] symmetric tilt boundary of Mo (bcc)", "series": ["Solutes and the host's own atoms diffusing along the Σ9 (114)[1-10] symmetric tilt boundary of Mo (bcc), in which the moving element changes", "Diffusion of Ca along grain boundaries of Mo (bcc), in which the boundary changes", "Diffusion of Ca along the Σ9 (114)[1-10] symmetric tilt boundary of metals, in which the host changes"], "method": "Plane-wave PAW r²SCAN, at a cutoff of 450 eV, with no spin–orbit coupling, zero-point energy, tunnelling or entropy. The periodic cell has 144 sites and one defect, 8.9 Å from its images. Its size is fixed, as are the atoms at its second boundary, 13.6 Å away. The perfect crystal's cell has 128 sites, and meshes that are about as dense. A learned potential proposed the defect's forms and the hops between them, some of several atoms at once, within about 4.5 Å of the boundary. An optimiser of ours then relaxed on r²SCAN's forces the forms that might be lowest, and the forms and saddles of the lowest routes, aiming at 0.03 eV/Å, on 5 k-points and with a Gaussian smearing of 0.25 eV. Those runs had no spin. It passed by those of the host's hops that the potential, corrected by the case's DFT results, put about 0.3 eV or more under their route's top. For some lesser hop it found only a path that stays under the route's top, and no saddle. Hops in which atoms pass from site to site in a ring round the cell were left out. Each relaxed hop was traced from end to end, in steps that move no atom by more than about 1 Å, so a short one may have no points but its ends and its top. No frequencies were calculated. Each energy is a single point on 24 k-points, with a search for lower electronic states, extrapolated from a smearing of 0.15 eV. There the program solves a few k-points and interpolates to the rest, and the search's trials take a coarser mesh. The other methods are such single points on r²SCAN's deciding structures, on 24 k-points, scaled to their own volume of Mo: PBEsol (300 eV, lengths × 0.9932) and RPBE (300 eV, lengths × 1.008). Lengths, charges and moments are r²SCAN's. A route is a chain of hops that carries Ca on without end, at least partly along the named direction, and its migration barrier is its highest point over that defect's lowest form. A guest and its vacancy or extra atom travel together, within about half the cell's width, so routes on which they part are left out. Each activation energy counts from the lowest state in its own cell, so where the boundary binds the mover it can have a higher one than the crystal and still carry more. An activation energy adds the cost of forming that defect from the lowest state of Ca in the same cell, with the host's atoms taken from or given to the perfect crystal.", "known_errors": "In random cases without a gap, a second search, twice as hard and on another potential, changed the easiest direction's value by 0.03 eV on average (2% of the mean value), and by over 0.1 eV in 4 of 32, and the other direction's by 0.02 eV on average (1% of the mean value), and by over 0.1 eV in 3 of 32. In tests, mostly of metals' grain boundaries, a new search in a cell of about twice the area changed the easiest direction's value by 0.15 eV on average (8% of the mean value), and by over 0.1 eV in 7 of 12, and the other direction's by 0.13 eV on average (6% of the mean value), and by over 0.1 eV in 3 of 11. One ordered boundary or interface at 0 K isn't a real one, which is more disordered and has many routes.", "lab_check": "This sort missed its lab check, of activation energies in metals. Differences between guests in one metal were off by 0.41 eV, or 148% of their measured size. Differences between metals' self-diffusion were off by 0.50 eV, or 54% of their measured size. Most guests' measurements are of the triple product, which includes segregation, and were compared with the route's top over the guest in the perfect crystal. The median of three of our higher-energy boundaries stood for a polycrystal. Each was taken in its easiest direction, though a real polycrystal needs the harder ones too.", "clean_boundary": {"method": "r²SCAN", "crystal": "bcc", "sigma": 9, "disorientation_deg": 38.94, "energy_J_m2": 2.092, "excess_volume_A": 0.28, "work_of_separation_J_m2": 4.62, "roomiest_hole_radius_A": 2.16, "roomiest_hole_radius_in_the_bulk_A": 1.76, "repeat_in_coincidence_cells": 1, "found_by": "A search of 4,079 trials on interatomic potentials, ranked by the learned PET-MAD, varied the grains' slide, the boundary's number of atoms and its repeat, at the crystal's composition. r²SCAN relaxed the lowest candidates, and this is the lowest of those that ended soundly, or the simplest that ties with it."}, "doubts": ["Some of these results are doubtful; see the notes after them."], "in_the_perfect_crystal": [{"defect": "Ca on a site", "searched": {"PET-MAD": {"starts": 5, "forms": 1}, "r²SCAN": {"forms": 1}}, "forms": [{"form": "A", "Ca": {"neighbours_A": {"Mo": [2.81, 2.81, 2.81, 2.81, 2.81, 2.81, 2.81, 2.81, 3.17, 3.17, 3.17, 3.17, 3.17, 3.17]}, "next_atom_beyond_those_A": 4.47, "Voronoi_volume_A3": 16.8, "from_the_nearest_Mo_site_A": 0.0, "Bader_charge_e": 1.05}, "over_the_lowest_form_eV": {"r²SCAN": 0.0}}], "lowest_form_over_the_lowest_state_of_Ca_here_eV": {"r²SCAN": 0.0, "PBEsol": 0.0, "RPBE": 0.0}}, {"defect": "Ca in place of Mo, with one Mo vacancy", "searched": {"PET-MAD": {"starts": 25, "forms": 6, "paths": 15}, "r²SCAN": {"forms": 2, "paths": 2}}, "forms": [{"form": "A", "Ca": {"neighbours_A": {"Mo": [2.76, 2.76, 2.76, 2.97, 2.97, 2.97, 2.99, 2.99, 3.0, 3.2, 3.42, 3.42, 3.42]}, "next_atom_beyond_those_A": 4.02, "Voronoi_volume_A3": 19.8, "from_the_nearest_Mo_site_A": 0.49, "Bader_charge_e": 1.12}, "emptiest_Mo_site_before_it_was_emptied": {"neighbours_A": {"Mo": [2.73, 2.73, 2.73, 2.73, 2.73, 2.73, 2.73, 2.73, 3.15, 3.15, 3.15, 3.15, 3.15, 3.15]}, "next_atom_beyond_those_A": 4.46, "Voronoi_volume_A3": 15.6}, "nearest_atom_to_that_site_now_A": 2.24, "Ca_to_that_A": 2.24, "over_the_lowest_form_eV": {"r²SCAN": 0.0}}, {"form": "B", "Ca": {"neighbours_A": {"Mo": [2.81, 2.81, 2.81, 2.81, 2.81, 2.81, 2.82, 2.82, 3.16, 3.16, 3.16, 3.16, 3.18, 3.18]}, "next_atom_beyond_those_A": 4.45, "Voronoi_volume_A3": 16.8, "from_the_nearest_Mo_site_A": 0.02, "Bader_charge_e": 1.05}, "emptiest_Mo_site_before_it_was_emptied": {"neighbours_A": {"Mo": [2.73, 2.73, 2.73, 2.73, 2.73, 2.73, 2.73, 2.73, 3.15, 3.15, 3.15, 3.15, 3.15, 3.15]}, "next_atom_beyond_those_A": 4.46, "Voronoi_volume_A3": 15.6}, "nearest_atom_to_that_site_now_A": 2.66, "Ca_to_that_A": 4.44, "over_the_lowest_form_eV": {"r²SCAN": 0.66}}], "lowest_form_over_the_lowest_state_of_Ca_here_eV": {"r²SCAN": 2.42, "PBEsol": 2.42, "RPBE": 2.16}, "main_hops": [{"hop": 1, "between_forms": ["A", "A"], "atoms_that_move_A": [["Ca", 1.75]], "Ca_at_the_top": {"neighbours_A": {"Mo": [2.78, 2.78, 2.78, 2.78, 2.79, 2.79]}, "next_atom_beyond_those_A": 3.4, "Voronoi_volume_A3": 20.9, "Bader_charge_e": 1.13}, "top_over_its_two_ends_eV": {"r²SCAN": [0.24, 0.24]}, "top_over_the_lowest_form_eV": {"r²SCAN": 0.24}}, {"hop": 2, "between_forms": ["A", "B"], "atoms_that_move_A": [["Mo", 2.62]], "Mo_at_the_top": {"neighbours_A": {"Mo": [2.61, 2.69, 2.69, 2.72, 2.72, 2.8, 3.13, 3.14], "Ca": [3.08]}, "next_atom_beyond_those_A": 3.62, "Voronoi_volume_A3": 19.2, "Bader_charge_e": 0.02}, "top_over_its_two_ends_eV": {"r²SCAN": [1.67, 1.01]}, "top_over_the_lowest_form_eV": {"r²SCAN": 1.67}}], "lowest_route_in_any_direction": {"hops_in_a_repeat": 7, "repeat_A": 2.74, "highest_hop": 2, "migration_barrier_eV": {"r²SCAN": 1.67, "PBEsol": 1.55, "RPBE": 1.51}}}, {"defect": "Ca as an interstitial, or on a site beside an interstitial Mo atom", "not_calculated": "The learned potential put this defect's forms, and any routes that it found, over 1 eV above another's."}], "at_the_boundary": [{"defect": "Ca on a site", "searched": {"PET-MAD": {"starts": 28, "forms": 13}, "r²SCAN": {"forms": 1}}, "forms": [{"form": "A", "Ca": {"height_A": 0.09, "neighbours_A": {"Mo": [2.87, 3.02, 3.08, 3.12, 3.12, 3.13, 3.13, 3.13, 3.13, 3.16, 3.2, 3.34, 3.34, 3.37, 3.37, 3.62, 3.63]}, "next_atom_beyond_those_A": 4.45, "Voronoi_volume_A3": 20.9, "from_the_nearest_Mo_site_A": 0.22, "Bader_charge_e": 1.24}, "over_the_lowest_form_eV": {"r²SCAN": 0.0}}], "lowest_form_over_the_lowest_state_of_Ca_here_eV": {"r²SCAN": 0.0, "PBEsol": 0.0, "RPBE": 0.0}}, {"defect": "Ca in place of Mo, with one Mo vacancy", "searched": {"PET-MAD": {"starts": 284, "forms": 257, "paths": 443}, "r²SCAN": {"forms": 28, "paths": 15, "further_tops_looked_at": 27}}, "forms": [{"form": "A", "Ca": {"height_A": 0.09, "neighbours_A": {"Mo": [3.05, 3.09, 3.13, 3.13, 3.15, 3.15, 3.2, 3.21, 3.21, 3.23, 3.23, 3.25, 3.25, 3.28, 3.69, 3.7]}, "next_atom_beyond_those_A": 4.18, "Voronoi_volume_A3": 22.3, "from_the_nearest_Mo_site_A": 0.32, "Bader_charge_e": 1.26}, "emptiest_Mo_site_before_it_was_emptied": {"height_A": 0.08, "neighbours_A": {"Mo": [2.55, 2.6, 2.64, 2.67, 2.67, 2.67, 2.67, 2.96, 2.97, 3.07, 3.07]}, "next_atom_beyond_those_A": 4.21, "Voronoi_volume_A3": 15.1}, "nearest_atom_to_that_site_now_A": 2.19, "Ca_to_that_A": 2.38, "over_the_lowest_form_eV": {"r²SCAN": 0.0}}, {"form": "B", "Ca": {"height_A": 1.33, "neighbours_A": {"Mo": [2.83, 2.97, 3.0, 3.01, 3.03, 3.03, 3.23, 3.29, 3.29, 3.4, 3.41, 3.51, 3.62, 3.62]}, "next_atom_beyond_those_A": 3.66, "Voronoi_volume_A3": 22.1, "from_the_nearest_Mo_site_A": 0.99, "Bader_charge_e": 1.22}, "emptiest_Mo_site_before_it_was_emptied": {"height_A": 1.26, "neighbours_A": {"Mo": [2.64, 2.64, 2.67, 2.67, 2.67, 2.67, 2.73, 3.07, 3.14, 3.19, 3.19, 3.38, 3.38]}, "next_atom_beyond_those_A": 4.15, "Voronoi_volume_A3": 16.3}, "nearest_atom_to_that_site_now_A": 1.77, "Ca_to_that_A": 1.77, "over_the_lowest_form_eV": {"r²SCAN": 0.73}}, {"form": "C", "Ca": {"height_A": 0.18, "neighbours_A": {"Mo": [2.88, 3.04, 3.05, 3.07, 3.14, 3.14, 3.15, 3.17, 3.18, 3.23, 3.29, 3.35, 3.38, 3.42, 3.53, 3.7]}, "next_atom_beyond_those_A": 4.39, "Voronoi_volume_A3": 22.0, "from_the_nearest_Mo_site_A": 0.14, "Bader_charge_e": 1.24}, "emptiest_Mo_site_before_it_was_emptied": {"height_A": 2.09, "neighbours_A": {"Mo": [2.6, 2.64, 2.72, 2.73, 2.73, 2.8, 2.89, 2.89, 3.12, 3.12, 3.16, 3.17, 3.17]}, "next_atom_beyond_those_A": 4.03, "Voronoi_volume_A3": 16.2}, "nearest_atom_to_that_site_now_A": 2.48, "Ca_to_that_A": 2.92, "over_the_lowest_form_eV": {"r²SCAN": 1.2}}, {"form": "D", "Ca": {"height_A": 1.61, "neighbours_A": {"Mo": [2.64, 2.86, 2.99, 3.06, 3.08, 3.09, 3.13, 3.14, 3.17, 3.26, 3.36, 3.38]}, "next_atom_beyond_those_A": 3.47, "Voronoi_volume_A3": 20.3, "from_the_nearest_Mo_site_A": 0.57, "Bader_charge_e": 1.17}, "emptiest_Mo_site_before_it_was_emptied": {"height_A": 0.08, "neighbours_A": {"Mo": [2.55, 2.6, 2.64, 2.67, 2.67, 2.67, 2.67, 2.96, 2.97, 3.07, 3.07]}, "next_atom_beyond_those_A": 4.21, "Voronoi_volume_A3": 15.1}, "nearest_atom_to_that_site_now_A": 2.28, "Ca_to_that_A": 3.88, "over_the_lowest_form_eV": {"r²SCAN": 1.84}}, {"form": "E", "Ca": {"height_A": 1.4, "neighbours_A": {"Mo": [2.67, 2.83, 3.11, 3.11, 3.19, 3.2, 3.22, 3.3, 3.38, 3.4, 3.41, 3.41]}, "next_atom_beyond_those_A": 3.47, "Voronoi_volume_A3": 23.5, "from_the_nearest_Mo_site_A": 0.81, "Bader_charge_e": 1.23}, "emptiest_Mo_site_before_it_was_emptied": {"height_A": 0.3, "neighbours_A": {"Mo": [2.64, 2.85, 2.89, 2.89, 3.02, 3.07, 3.07, 3.14, 3.21, 3.21, 3.29, 3.29, 3.3, 3.38, 3.38, 3.41]}, "next_atom_beyond_those_A": 3.83, "Voronoi_volume_A3": 19.3}, "nearest_atom_to_that_site_now_A": 2.23, "Ca_to_that_A": 2.23, "over_the_lowest_form_eV": {"r²SCAN": 2.07}}, {"form": "F", "Ca": {"height_A": 1.09, "neighbours_A": {"Mo": [2.67, 2.76, 2.85, 2.85, 2.86, 2.86, 2.91, 3.17, 3.27, 3.27, 3.3, 3.37, 3.37]}, "next_atom_beyond_those_A": 3.84, "Voronoi_volume_A3": 18.6, "from_the_nearest_Mo_site_A": 0.28, "Bader_charge_e": 1.06}, "emptiest_Mo_site_before_it_was_emptied": {"height_A": 1.94, "neighbours_A": {"Mo": [2.55, 2.64, 2.66, 2.7, 2.7, 2.79, 3.1, 3.1, 3.13, 3.19, 3.19, 3.21, 3.21]}, "next_atom_beyond_those_A": 4.03, "Voronoi_volume_A3": 16.7}, "nearest_atom_to_that_site_now_A": 1.48, "Ca_to_that_A": 5.1, "host_atoms_well_off_their_sites": 1, "over_the_lowest_form_eV": {"r²SCAN": 3.17}}], "lowest_form_over_the_lowest_state_of_Ca_here_eV": {"r²SCAN": 1.07, "PBEsol": 1.09, "RPBE": 1.01}, "main_hops": [{"hop": 1, "between_forms": ["C", "E"], "atoms_that_move_A": [["Ca", 2.24]], "Ca_at_the_top": {"height_A": 1.12, "neighbours_A": {"Mo": [2.64, 2.8, 2.98, 3.04, 3.08, 3.24, 3.24, 3.29]}, "next_atom_beyond_those_A": 3.42, "Voronoi_volume_A3": 24.2, "Bader_charge_e": 1.22}, "top_over_its_two_ends_eV": {"r²SCAN": [0.97, 0.1]}, "top_over_the_lowest_form_eV": {"r²SCAN": 2.17}}, {"hop": 2, "between_forms": ["D", "E"], "atoms_that_move_A": [["Mo", 2.43]], "Mo_at_the_top": {"height_A": 0.14, "neighbours_A": {"Mo": [2.54, 2.56, 2.82, 2.83, 2.83, 2.84]}, "next_atom_beyond_those_A": 3.17, "Voronoi_volume_A3": 20.6, "Bader_charge_e": -0.02}, "top_over_its_two_ends_eV": {"r²SCAN": [0.83, 0.61]}, "top_over_the_lowest_form_eV": {"r²SCAN": 2.68}}, {"hop": 3, "between_forms": ["F", "B"], "atoms_that_move_A": [["Mo", 2.69], ["Mo", 2.61], ["Ca", 1.57], ["Mo", 1.16]], "Ca_at_the_top": {"height_A": 1.08, "neighbours_A": {"Mo": [2.66, 2.77, 2.81, 2.82, 2.82, 2.87, 2.98, 3.17, 3.22, 3.26, 3.37, 3.38, 3.4]}, "next_atom_beyond_those_A": 3.81, "Voronoi_volume_A3": 18.7, "Bader_charge_e": 1.07}, "top_over_its_two_ends_eV": {"r²SCAN": [1.06, 3.49]}, "top_over_the_lowest_form_eV": {"r²SCAN": 4.22}}], "lowest_route_along_[1-10]": {"hops_in_a_repeat": 12, "repeat_A": {"[1-10]": 4.46, "[22-1]": 0.0}, "highest_hop": 2, "migration_barrier_eV": {"r²SCAN": 2.68, "PBEsol": 2.68, "RPBE": 2.49}}, "lowest_route_along_[22-1]": {"hops_in_a_repeat": 9, "repeat_A": {"[1-10]": 2.23, "[22-1]": 4.73}, "highest_hop": 3, "migration_barrier_eV": {"r²SCAN": 4.22, "PBEsol": 4.0, "RPBE": 3.95}}}, {"defect": "Ca as an interstitial, or on a site beside an interstitial Mo atom", "searched": {"PET-MAD": {"starts": 189, "forms": 100, "paths": 757}, "r²SCAN": {"forms": 18, "paths": 11, "further_tops_looked_at": 32}}, "forms": [{"form": "A", "Ca": {"height_A": 0.08, "neighbours_A": {"Mo": [2.97, 3.12, 3.17, 3.17, 3.17, 3.17, 3.17, 3.18, 3.18, 3.21, 3.26, 3.26, 3.27, 3.37, 3.37, 3.38, 3.38, 3.73, 3.74]}, "next_atom_beyond_those_A": 4.72, "Voronoi_volume_A3": 21.2, "from_the_nearest_Mo_site_A": 0.23, "Bader_charge_e": 1.27}, "Mo_atom_farthest_off_a_site": {"height_A": 0.06, "neighbours_A": {"Mo": [2.38, 2.55, 2.57, 2.59, 2.75, 2.78, 2.79]}, "next_atom_beyond_those_A": 3.26, "Voronoi_volume_A3": 16.1, "from_the_nearest_Mo_site_A": 1.23}, "Ca_to_that_A": 3.26, "host_atoms_well_off_their_sites": 2, "over_the_lowest_form_eV": {"r²SCAN": 0.0}}, {"form": "B", "Ca": {"height_A": 0.11, "neighbours_A": {"Mo": [2.96, 3.14, 3.15, 3.17, 3.17, 3.17, 3.17, 3.18, 3.18, 3.24, 3.24, 3.26, 3.27, 3.37, 3.37, 3.39, 3.39, 3.71, 3.75]}, "next_atom_beyond_those_A": 4.75, "Voronoi_volume_A3": 21.2, "from_the_nearest_Mo_site_A": 0.2, "Bader_charge_e": 1.27}, "Mo_atom_farthest_off_a_site": {"height_A": 0.14, "neighbours_A": {"Mo": [2.38, 2.54, 2.56, 2.6, 2.77, 2.77, 2.79]}, "next_atom_beyond_those_A": 3.26, "Voronoi_volume_A3": 16.1, "from_the_nearest_Mo_site_A": 1.21}, "Ca_to_that_A": 3.26, "host_atoms_well_off_their_sites": 2, "over_the_lowest_form_eV": {"r²SCAN": 0.03}}, {"form": "C", "Ca": {"height_A": 0.1, "neighbours_A": {"Mo": [2.95, 3.12, 3.15, 3.16, 3.16, 3.17, 3.17, 3.18, 3.18, 3.23, 3.25, 3.27, 3.27, 3.36, 3.38, 3.38, 3.4, 3.72, 3.74]}, "next_atom_beyond_those_A": 4.73, "Voronoi_volume_A3": 21.1, "from_the_nearest_Mo_site_A": 0.21, "Bader_charge_e": 1.27}, "Mo_atom_farthest_off_a_site": {"height_A": 0.02, "neighbours_A": {"Mo": [2.38, 2.53, 2.56, 2.6, 2.75, 2.79, 2.79]}, "next_atom_beyond_those_A": 3.26, "Voronoi_volume_A3": 16.0, "from_the_nearest_Mo_site_A": 1.23}, "Ca_to_that_A": 3.27, "host_atoms_well_off_their_sites": 2, "over_the_lowest_form_eV": {"r²SCAN": 0.05}}, {"form": "D", "Ca": {"height_A": 1.57, "neighbours_A": {"Mo": [2.9, 2.94, 3.15, 3.15, 3.16, 3.2, 3.2, 3.24, 3.26, 3.26, 3.27, 3.27, 3.28, 3.28, 3.39, 3.5, 3.5, 3.68, 3.79]}, "next_atom_beyond_those_A": 4.59, "Voronoi_volume_A3": 21.2, "from_the_nearest_Mo_site_A": 0.65, "Bader_charge_e": 1.26}, "Mo_atom_farthest_off_a_site": {"height_A": 1.52, "neighbours_A": {"Mo": [2.39, 2.47, 2.64, 2.66, 2.68, 2.81, 2.89, 2.97]}, "next_atom_beyond_those_A": 3.26, "Voronoi_volume_A3": 16.1, "from_the_nearest_Mo_site_A": 1.39}, "Ca_to_that_A": 3.26, "host_atoms_well_off_their_sites": 5, "over_the_lowest_form_eV": {"r²SCAN": 0.98}}, {"form": "E", "Ca": {"height_A": 1.2, "neighbours_A": {"Mo": [2.55, 2.72, 2.88, 2.88, 2.89, 2.9, 2.9, 3.12, 3.12, 3.24]}, "next_atom_beyond_those_A": 3.31, "Voronoi_volume_A3": 18.3, "from_the_nearest_Mo_site_A": 0.7, "Bader_charge_e": 1.03}, "Mo_atom_farthest_off_a_site": {"height_A": 0.95, "neighbours_A": {"Mo": [2.29, 2.46, 2.61, 2.62, 2.64, 2.7, 2.88]}, "next_atom_beyond_those_A": 3.05, "Voronoi_volume_A3": 15.3, "from_the_nearest_Mo_site_A": 1.27}, "Ca_to_that_A": 4.05, "host_atoms_well_off_their_sites": 2, "over_the_lowest_form_eV": {"r²SCAN": 3.2}}, {"form": "F", "Ca": {"height_A": 1.55, "neighbours_A": {"Mo": [2.62, 2.7, 2.77, 2.77, 2.8, 2.81, 2.81, 2.9, 2.95, 3.07, 3.15, 3.15, 3.4, 3.4]}, "next_atom_beyond_those_A": 4.32, "Voronoi_volume_A3": 16.2, "from_the_nearest_Mo_site_A": 0.16, "Bader_charge_e": 1.0}, "Mo_atom_farthest_off_a_site": {"height_A": 1.19, "neighbours_A": {"Mo": [2.46, 2.49, 2.5, 2.66, 2.66, 2.74, 2.74, 3.07], "Ca": [2.95]}, "next_atom_beyond_those_A": 3.22, "Voronoi_volume_A3": 15.1, "from_the_nearest_Mo_site_A": 1.35}, "Ca_to_that_A": 2.95, "host_atoms_well_off_their_sites": 2, "over_the_lowest_form_eV": {"r²SCAN": 3.46}}, {"form": "G", "Ca": {"height_A": 1.67, "neighbours_A": {"Mo": [2.43, 2.71, 2.8, 2.92, 2.93, 2.98, 3.03, 3.05, 3.13]}, "next_atom_beyond_those_A": 3.37, "Voronoi_volume_A3": 18.8, "from_the_nearest_Mo_site_A": 1.55, "Bader_charge_e": 1.03}, "host_atoms_well_off_their_sites": 4, "over_the_lowest_form_eV": {"r²SCAN": 3.58}}], "lowest_form_over_the_lowest_state_of_Ca_here_eV": {"r²SCAN": 1.13, "PBEsol": 1.05, "RPBE": 0.97}, "main_hops": [{"hop": 1, "between_forms": ["D", "B"], "atoms_that_move_A": [["Mo", 3.45], ["Mo", 3.44], ["Ca", 2.67], ["Mo", 1.49], ["Mo", 1.48]], "Ca_at_the_top": {"height_A": 0.76, "neighbours_A": {"Mo": [2.43, 2.57, 2.7, 2.9, 2.94, 2.97, 3.09, 3.1]}, "next_atom_beyond_those_A": 3.13, "Voronoi_volume_A3": 17.9, "Bader_charge_e": 1.0}, "top_over_its_two_ends_eV": {"r²SCAN": [2.35, 3.3]}, "top_over_the_lowest_form_eV": {"r²SCAN": 3.33}}, {"hop": 2, "between_forms": ["B", "A"], "atoms_that_move_A": [["Mo", 6.53], ["Mo", 2.39]], "Mo_at_the_top": {"height_A": 1.37, "neighbours_A": {"Ca": [2.28], "Mo": [2.38, 2.53, 2.53, 2.66, 2.7, 2.86]}, "next_atom_beyond_those_A": 3.05, "Voronoi_volume_A3": 14.7, "Bader_charge_e": -0.29}, "top_over_its_two_ends_eV": {"r²SCAN": [3.32, 3.34]}, "top_over_the_lowest_form_eV": {"r²SCAN": 3.34}}, {"hop": 3, "between_forms": ["G", "F"], "atoms_that_move_A": [["Ca", 1.42], ["Mo", 1.32], ["Mo", 1.3], ["Mo", 1.23], ["Mo", 1.16], ["Mo", 0.85], ["Mo", 0.82]], "Ca_at_the_top": {"height_A": 1.6, "neighbours_A": {"Mo": [2.51, 2.57, 2.78, 2.78, 2.8, 2.8, 2.93, 3.01, 3.01, 3.08, 3.08, 3.11]}, "next_atom_beyond_those_A": 3.66, "Voronoi_volume_A3": 16.2, "Bader_charge_e": 0.97}, "top_over_its_two_ends_eV": {"r²SCAN": [0.38, 0.5]}, "top_over_the_lowest_form_eV": {"r²SCAN": 3.96}}, {"hop": 4, "between_forms": ["F", "E"], "atoms_that_move_A": [["Mo", 1.57], ["Mo", 1.52], ["Mo", 0.89], ["Ca", 0.86], ["Mo", 0.81], ["Mo", 0.81]], "Ca_at_the_top": {"height_A": 1.45, "neighbours_A": {"Mo": [2.75, 2.76, 2.78, 2.79, 2.8, 2.8, 2.82, 2.91, 3.13, 3.15, 3.22, 3.23, 3.34, 3.34]}, "next_atom_beyond_those_A": 4.36, "Voronoi_volume_A3": 17.0, "Bader_charge_e": 1.03}, "top_over_its_two_ends_eV": {"r²SCAN": [0.52, 0.78]}, "top_over_the_lowest_form_eV": {"r²SCAN": 3.98}}], "lowest_route_along_[1-10]": {"highest_hop": 2, "migration_barrier_eV": {"r²SCAN": 3.34, "PBEsol": 3.29, "RPBE": 3.46}}, "lowest_route_along_[22-1]": {"hops_in_a_repeat": 5, "repeat_A": {"[1-10]": 2.23, "[22-1]": 4.73}, "highest_hop": 4, "migration_barrier_eV": {"r²SCAN": 3.98, "PBEsol": 3.87, "RPBE": 3.93}}}], "result": {"in the perfect crystal": {"carried_in_r²SCAN_by": "Ca in place of Mo, with one Mo vacancy", "activation_energy_eV": {"r²SCAN": 4.1, "PBEsol": 3.98, "RPBE": 3.67}}, "along [1-10]": {"carried_in_r²SCAN_by": "Ca in place of Mo, with one Mo vacancy", "activation_energy_eV": {"r²SCAN": 3.75, "PBEsol": 3.77, "RPBE": 3.5}}, "along [22-1]": {"carried_in_r²SCAN_by": "Ca as an interstitial, or on a site beside an interstitial Mo atom", "activation_energy_eV": {"r²SCAN": 5.11, "PBEsol": 4.92, "RPBE": 4.9}}, "segregation_energy_eV_negative_if_bound": {"r²SCAN": -2.54, "PBEsol": -2.35, "RPBE": -2.42}, "easiest_top_over_the_lowest_state_in_the_perfect_crystal_eV": {"r²SCAN": 1.21, "PBEsol": 1.42, "RPBE": 1.08}, "easiest_direction_less_the_perfect_crystal_eV": {"r²SCAN": -0.34, "PBEsol": -0.2, "RPBE": -0.17}, "agreement": "The methods agree on the sign. In r²SCAN, PBEsol and RPBE the activation energy is lower along the boundary. They span 0.17 eV, or 50% of the largest.", "with_the_segregation_energy_counted": {"about": "That difference plus the segregation energy is the change in the activation energy of the flux of Ca, while it's dilute and in equilibrium with the perfect crystal. A strongly bound one soon fills its sites, and then gains less.", "easiest_direction_less_the_perfect_crystal_eV": {"r²SCAN": -2.89, "PBEsol": -2.55, "RPBE": -2.59}, "agreement": "The methods agree on the sign. In r²SCAN, PBEsol and RPBE that flux has a lower activation energy along the boundary. They span 0.34 eV, or 12% of the largest."}, "log10_rates": {"about": "The common logarithm of (kT/h) exp(−E/kT), per second, with that activation energy as E. The prefactor is assumed, and entropies and correlation are left out, so it may be off by a few powers of ten.", "at_100_C": {"easiest direction": {"r²SCAN": -37.8, "PBEsol": -38.0, "RPBE": -34.4, "spread": 3.6}, "perfect crystal": {"r²SCAN": -42.5, "PBEsol": -40.9, "RPBE": -36.7, "spread": 5.8}}, "at_400_C": {"easiest direction": {"r²SCAN": -14.9, "PBEsol": -15.1, "RPBE": -13.1, "spread": 2.0}, "perfect crystal": {"r²SCAN": -17.5, "PBEsol": -16.7, "RPBE": -14.3, "spread": 3.2}}}}, "structures": {"of": "Ca in place of Mo, with one Mo vacancy, at the boundary, relaxed in r²SCAN", "cell_A": [[8.9117, 0.0, 0.0], [0.0, 9.4523, 0.0], [0.0, 0.0, 27.2938]], "boundary_at_z_A": 13.65, "symbols": "Mo Mo Mo Mo Mo Mo Mo Mo Mo Mo Mo Mo Mo Mo Mo Mo Mo Mo Mo Mo Mo Mo Mo Mo Mo Mo Mo Mo Mo Mo Mo Mo Mo Mo Mo Mo Mo Mo Mo Mo Mo Mo Mo Mo Mo Mo Mo Mo Mo Mo Mo Mo Mo Mo Mo Mo Mo Mo Mo Mo Mo Mo Mo Mo Mo Mo Mo Mo Mo Mo Mo Mo Mo Mo Mo Mo Mo Mo Mo Mo Mo Mo Mo Mo Mo Mo Mo Mo Mo Mo Mo Mo Mo Mo Mo Mo Mo Mo Mo Mo Mo Mo Mo Mo Mo Mo Mo Mo Mo Mo Mo Mo Mo Mo Mo Mo Mo Mo Mo Mo Mo Mo Mo Mo Mo Mo Mo Mo Mo Mo Mo Mo Mo Mo Mo Mo Mo Mo Mo Mo Mo Mo Ca", "lowest_form_A": [[1.11, 3.7, 0.08], [1.11, 1.07, 0.3], [-1.11, 3.19, 1.47], [3.34, 0.53, 25.36], [-1.11, 3.08, 26.03], [5.57, 3.7, 0.08], [5.57, 1.07, 0.3], [3.34, 3.19, 1.47], [7.8, 0.53, 25.36], [3.34, 3.08, 26.03], [3.34, 8.43, 0.08], [3.34, 5.8, 0.3], [1.11, 7.92, 1.47], [5.57, 5.26, 25.36], [1.11, 7.8, 26.03], [7.8, 8.43, 0.08], [7.8, 5.8, 0.3], [5.57, 7.92, 1.47], [10.03, 5.26, 25.36], [5.57, 7.8, 26.03], [3.34, 0.63, 2.1], [1.12, 2.66, 2.87], [1.12, 0.06, 3.57], [3.34, 2.13, 4.36], [1.12, 4.26, 5.06], [1.12, 1.62, 5.84], [-1.11, 3.74, 6.54], [3.34, 1.09, 7.34], [1.11, 3.21, 8.04], [1.11, 0.57, 8.85], [-1.12, 2.7, 9.51], [3.34, 0.03, 10.33], [1.11, 2.12, 10.98], [-1.16, 4.2, 11.7], [3.38, 1.59, 12.38], [3.34, 1.49, 15.09], [-1.16, 4.11, 15.77], [1.11, 2.04, 16.51], [1.11, 4.67, 17.21], [-1.12, 2.6, 17.98], [1.11, 0.48, 18.66], [1.11, 3.1, 19.45], [3.34, 0.99, 20.16], [-1.12, 3.64, 20.96], [1.11, 1.52, 21.66], [1.12, 4.15, 22.42], [3.34, 2.02, 23.14], [-1.11, 4.68, 23.93], [1.12, 2.56, 24.64], [7.8, 0.62, 2.1], [5.57, 2.66, 2.87], [5.57, 0.06, 3.57], [7.8, 2.13, 4.36], [5.57, 4.26, 5.06], [5.57, 1.62, 5.83], [3.34, 3.74, 6.54], [7.8, 1.09, 7.34], [5.57, 3.21, 8.04], [5.57, 0.57, 8.8], [3.34, 2.7, 9.51], [7.8, 0.02, 10.33], [5.57, 2.14, 10.99], [3.39, 4.2, 11.7], [7.76, 1.59, 12.38], [5.57, 1.0, 13.74], [5.56, 3.65, 13.81], [7.8, 1.49, 15.09], [3.38, 4.11, 15.77], [5.57, 2.04, 16.49], [5.57, 4.67, 17.17], [3.35, 2.6, 17.98], [5.57, 0.48, 18.69], [5.57, 3.1, 19.45], [7.8, 0.99, 20.16], [3.34, 3.64, 20.96], [5.57, 1.52, 21.67], [5.57, 4.14, 22.42], [7.8, 2.02, 23.14], [3.34, 4.68, 23.93], [5.57, 2.56, 24.64], [5.57, 5.35, 2.09], [3.34, 7.39, 2.87], [3.34, 4.79, 3.56], [5.57, 6.86, 4.36], [3.34, 8.98, 5.06], [3.34, 6.35, 5.83], [1.11, 8.46, 6.55], [5.57, 5.82, 7.34], [3.33, 7.94, 8.05], [3.33, 5.31, 8.79], [1.11, 7.44, 9.53], [5.57, 4.77, 10.31], [3.32, 6.91, 11.01], [1.11, 9.02, 12.1], [5.57, 6.39, 12.39], [3.36, 5.75, 13.74], [3.25, 8.44, 13.85], [5.57, 6.31, 15.1], [1.11, 8.9, 15.49], [3.33, 6.82, 16.49], [3.34, 9.39, 17.17], [1.11, 7.34, 17.98], [3.33, 5.21, 18.7], [3.34, 7.84, 19.45], [5.57, 5.72, 20.16], [1.12, 8.36, 20.96], [3.34, 6.25, 21.67], [3.34, 8.87, 22.42], [5.57, 6.75, 23.14], [1.11, 9.41, 23.93], [3.34, 7.28, 24.65], [10.03, 5.35, 2.1], [7.8, 7.39, 2.87], [7.8, 4.79, 3.56], [10.03, 6.86, 4.36], [7.8, 8.98, 5.06], [7.8, 6.35, 5.82], [5.57, 8.46, 6.54], [10.02, 5.82, 7.33], [7.8, 7.94, 8.05], [7.81, 5.31, 8.79], [5.57, 7.42, 9.51], [10.02, 4.76, 10.29], [7.82, 6.91, 11.01], [5.57, 8.9, 11.72], [10.03, 6.41, 12.4], [7.78, 5.75, 13.74], [7.88, 8.44, 13.84], [10.02, 6.31, 15.12], [5.57, 8.83, 15.76], [7.81, 6.82, 16.5], [7.8, 9.39, 17.17], [5.57, 7.33, 17.99], [7.81, 5.21, 18.7], [7.8, 7.84, 19.45], [10.02, 5.72, 20.17], [5.57, 8.37, 20.96], [7.8, 6.25, 21.67], [7.8, 8.87, 22.42], [10.03, 6.75, 23.14], [5.57, 9.41, 23.93], [7.8, 7.28, 24.65], [1.11, 3.41, 13.74]], "top_of_the_easiest_route_A": [[1.11, 3.7, 0.08], [1.11, 1.07, 0.3], [-1.11, 3.19, 1.47], [3.34, 0.53, 25.36], [-1.11, 3.08, 26.03], [5.57, 3.7, 0.08], [5.57, 1.07, 0.3], [3.34, 3.19, 1.47], [7.8, 0.53, 25.36], [3.34, 3.08, 26.03], [3.34, 8.43, 0.08], [3.34, 5.8, 0.3], [1.11, 7.92, 1.47], [5.57, 5.26, 25.36], [1.11, 7.8, 26.03], [7.8, 8.43, 0.08], [7.8, 5.8, 0.3], [5.57, 7.92, 1.47], [10.03, 5.26, 25.36], [5.57, 7.8, 26.03], [3.34, 0.63, 2.08], [1.11, 2.67, 2.87], [1.1, 0.07, 3.56], [3.33, 2.14, 4.34], [1.1, 4.26, 5.04], [1.1, 1.63, 5.82], [-1.14, 3.75, 6.52], [3.32, 1.1, 7.31], [1.09, 3.22, 8.01], [1.09, 0.58, 8.82], [-1.15, 2.71, 9.5], [3.31, 0.04, 10.27], [1.08, 2.17, 10.96], [-1.15, 4.25, 11.71], [3.37, 1.59, 12.34], [1.34, 2.11, 13.79], [3.42, 1.52, 15.16], [1.19, 2.02, 16.61], [1.16, 4.66, 17.24], [-1.08, 2.53, 17.98], [1.16, 0.44, 18.72], [1.14, 3.1, 19.49], [3.36, 0.98, 20.19], [-1.1, 3.62, 20.97], [1.13, 1.51, 21.68], [1.13, 4.14, 22.44], [3.35, 2.01, 23.15], [-1.11, 4.67, 23.93], [1.12, 2.55, 24.65], [7.79, 0.63, 2.08], [5.56, 2.67, 2.86], [5.56, 0.07, 3.56], [7.79, 2.14, 4.34], [5.56, 4.26, 5.04], [5.55, 1.63, 5.82], [3.32, 3.75, 6.52], [7.78, 1.11, 7.31], [5.55, 3.22, 8.01], [5.55, 0.58, 8.79], [3.32, 2.7, 9.48], [7.78, 0.06, 10.28], [5.56, 2.18, 10.95], [3.28, 4.2, 11.71], [7.82, 1.7, 12.42], [5.63, 1.18, 13.79], [5.34, 3.73, 13.36], [8.02, 0.92, 15.02], [3.33, 4.11, 15.77], [5.61, 2.02, 16.55], [5.56, 4.66, 17.2], [3.38, 2.57, 18.02], [5.58, 0.45, 18.74], [5.6, 3.09, 19.47], [7.82, 0.99, 20.19], [3.36, 3.62, 20.97], [5.59, 1.51, 21.68], [5.58, 4.14, 22.44], [7.81, 2.02, 23.15], [3.35, 4.67, 23.94], [5.58, 2.55, 24.65], [5.56, 5.36, 2.08], [3.34, 7.39, 2.86], [3.33, 4.79, 3.56], [5.56, 6.86, 4.35], [3.33, 8.99, 5.04], [3.33, 6.36, 5.81], [1.1, 8.47, 6.53], [5.54, 5.84, 7.31], [3.31, 7.95, 8.02], [3.31, 5.32, 8.77], [1.08, 7.44, 9.51], [5.53, 4.79, 10.28], [3.28, 6.91, 10.99], [1.1, 9.0, 11.92], [5.49, 6.39, 12.39], [3.26, 5.77, 13.75], [3.26, 8.52, 13.53], [5.51, 6.3, 15.16], [1.2, 8.93, 15.6], [3.33, 6.82, 16.51], [3.39, 9.36, 17.24], [1.14, 7.3, 18.02], [3.36, 5.18, 18.7], [3.37, 7.8, 19.48], [5.6, 5.7, 20.18], [1.13, 8.35, 20.98], [3.36, 6.23, 21.67], [3.36, 8.86, 22.44], [5.58, 6.74, 23.15], [1.12, 9.4, 23.94], [3.35, 7.28, 24.65], [10.02, 5.35, 2.08], [7.79, 7.39, 2.86], [7.79, 4.8, 3.56], [10.01, 6.87, 4.34], [7.78, 8.99, 5.04], [7.78, 6.36, 5.81], [5.55, 8.47, 6.53], [10.0, 5.83, 7.3], [7.78, 7.95, 8.02], [7.78, 5.32, 8.77], [5.54, 7.43, 9.49], [9.98, 4.78, 10.24], [7.77, 6.92, 10.94], [5.54, 8.96, 11.75], [9.98, 6.37, 12.37], [7.72, 5.95, 13.69], [7.75, 8.39, 13.28], [10.05, 6.38, 15.13], [5.6, 8.83, 15.79], [7.83, 6.8, 16.49], [7.84, 9.33, 17.31], [5.59, 7.29, 18.02], [7.82, 5.17, 18.66], [7.82, 7.81, 19.48], [10.03, 5.7, 20.2], [5.59, 8.35, 20.98], [7.81, 6.22, 21.67], [7.81, 8.86, 22.44], [10.04, 6.74, 23.16], [5.58, 9.4, 23.94], [7.8, 7.28, 24.65], [-1.03, 3.8, 15.21]]}, "notes_on_the_results": {"doubts": ["For Ca in place of Mo, with one Mo vacancy, at the boundary: its highest hop along [22-1] moves 4 atoms at once, by 8.0 Å in all, in a cell only 8.9 Å wide, so its barrier may depend on that width.", "For Ca as an interstitial, or on a site beside an interstitial Mo atom, at the boundary: its highest hop along [1-10] moves 2 atoms at once, by 8.9 Å in all, in a cell only 8.9 Å wide, so its barrier may depend on that width."]}, "run_times": ["search for forms and paths on the learned potential PET-MAD, 37 runs (127 to 145 atoms): 2 to 5,602 s each on 8 vCPUs (AMD EPYC 9755).", "search for forms and paths on the learned potential PET-MAD, 3 runs (143 to 145 atoms): 38 to 8,561 s each on 16 vCPUs (AMD EPYC 9755, Intel Xeon Platinum 8488C).", "force constants on the learned potential PET-MAD, from which DFT's optimiser starts, 27 runs (143 to 145 atoms): 49 to 259 s each on 8 vCPUs (AMD EPYC 9755).", "r²SCAN relaxations of forms, paths and saddles in the DFT code, 36 runs (143 to 145 atoms): 15 to 218 s each on one H100.", "r²SCAN single point, with a search for lower electronic states, in the DFT code, 26 runs (127 to 145 atoms): 34 to 73 s each on one H100.", "PBEsol stresses of the perfect crystal, for its lattice, in the DFT code (1 atoms): 5 s on 16 vCPUs (AMD EPYC).", "PBEsol single point, with a search for lower electronic states, in the DFT code, 13 runs (127 to 145 atoms): 22 to 32 s each on one H100.", "RPBE stresses of the perfect crystal, for its lattice, in the DFT code (1 atoms): 4 s on 16 vCPUs (AMD EPYC).", "RPBE single point, with a search for lower electronic states, in the DFT code, 13 runs (127 to 145 atoms): 16 to 29 s each on one H100.", "r²SCAN single point, with a search for lower electronic states, in the DFT code (144 atoms): 53 s on one H200.", "PBEsol single point, with a search for lower electronic states, in the DFT code (144 atoms): 33 s on one H200.", "RPBE single point, with a search for lower electronic states, in the DFT code (144 atoms): 27 s on one H200.", "r²SCAN relaxations of forms, paths and saddles in the DFT code, 5 runs (127 to 128 atoms): 685 to 1,837 s each on 8 vCPUs (AMD EPYC 9755).", "r²SCAN single point, with a search for lower electronic states, in the DFT code (128 atoms): 265 s on 16 vCPUs (AMD EPYC).", "PBEsol single point, with a search for lower electronic states, in the DFT code (128 atoms): 143 s on 16 vCPUs (AMD EPYC).", "RPBE single point, with a search for lower electronic states, in the DFT code (128 atoms): 108 s on 16 vCPUs (AMD EPYC)."]}